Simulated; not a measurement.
{"formula": "Sr3LaP3", "space_group": "P2_13", "property": "spin–orbit splittings at the band edges", "method": {"name": "r²SCAN with spin–orbit coupling", "program": "dft", "known_error": "In our tests on 11 semiconductors with no atom heavier than tellurium, r²SCAN's split-off energies were typically 5% under the measured ones (in Carrier and Wei, arXiv:cond-mat/0403409), while its gaps are usually too narrow, and its spin splittings have had only one test against measurement (Sakano et al., arXiv:1205.3005)."}, "notes": ["The bands, and so the gap, were made self-consistent with spin–orbit coupling, with no atom moved.", "The remaining notes are on the crystal's structure and ground state.", "The gap in r²SCAN+rVV10 is typically 20 to 30% too narrow, by our tests."], "structure": {"cell": {"a": 9.18}, "sites": [["Sr", "4a", 0.0658, 0.0658, 0.0658], ["Sr", "4a", 0.5692, 0.5692, 0.5692], ["Sr", "4a", 0.8138, 0.8138, 0.8138], ["La", "4a", 0.3126, 0.3126, 0.3126], ["P", "12b", 0.0079, 0.2505, 0.3783]], "relaxed_in": "r²SCAN+rVV10", "starting_structure": "a guess, made by putting other elements into another crystal's structure, and relaxing or resizing it with learned potentials"}, "values": {"r²SCAN_gap_without_the_coupling_eV": 1.52, "r²SCAN_gap_with_the_coupling_eV": 1.5, "valence_top_at": "Γ", "conduction_bottom_at": "Γ", "valence_split_off_energy_eV": 0.067, "valence_spin_splitting_meV": 0, "conduction_spin_splitting_meV": 0}, "ground_state": {"method": "r²SCAN+rVV10", "program": "dft", "energy_above_hull_meV_per_atom": 7, "magnetic_order": "none"}, "notes_on_the_results": {"notes": ["Without the coupling, the valence edge at Γ is a threefold level. With it, the edge there is fourfold, counting spins, and a twofold level lies 67 meV lower, which is the split-off energy.", "Without the coupling, the conduction edge isn't a threefold level that lies clear of the other bands, so it gets no split-off energy.", "Spins at the valence edge: the band's two branches lie within 1 meV of each other. At Γ the level is fourfold, or nearly, so no one linear coefficient describes it.", "Spins at the conduction edge: the band's two branches lie within 1 meV of each other. At Γ the level is fourfold, or nearly, so no one linear coefficient describes it.", "The remaining notes are on the crystal's structure and ground state.", "The crystal lies 7 meV per atom above another structure of this formula, one from our own calculations in space group R3c."]}, "run_times": {"this_property": ["r²SCAN single point, 2 runs (28 atoms): 17 s (3×3×3 k-mesh) and 32 s (54 k-points) on 4 vCPUs (AMD EPYC).", "r²SCAN single point with band energies (28 atoms, 3×3×3 k-mesh, bands at 31 k-points): 30 s on 16 vCPUs (AMD EPYC).", "r²SCAN single point with band energies (28 atoms, 3×3×3 k-mesh, bands at 3 k-points): 28 s on 4 vCPUs (AMD EPYC).", "r²SCAN+SOC single point with band energies (28 atoms, 3×3×3 k-mesh, with a search for the band edges over many further k-points): 2.4 min on 16 vCPUs (AMD EPYC).", "Together these used 52 vCPU-minutes."]}}